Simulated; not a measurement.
{"formula": "SrAuSn", "space_group": "Pnma", "property": "Mössbauer parameters", "of": {"nucleus": "119Sn"}, "method": {"name": "r²SCAN", "program": "dft", "known_error": "In our tests its isomer shifts missed 27 measured ones by 0.12 mm/s on average, and its splittings were typically a quarter off, and too large for tin(II)."}, "notes": ["The parameters are for atoms at rest. Velocities are for the γ ray of 23.87 keV. The splitting has the sign of eQVzz, for the excited level's tabulated quadrupole moment Q of −132 mb (Stone, IAEA, INDC(NDS)-0833, 2021). A site's number counts its element's sites in the structure's order.", "The isomer shift is against CaSnO₃ or SnO₂, from the density at the nucleus by a straight line that is fitted to the measured shifts of 27 sites. How well it ranks similar crystals hasn't been tested.", "Spin–orbit coupling is left out, which can move the gradients at and beside Au and Sn. In our tests it moved some heavy elements' by next to nothing, and Bi's in Bi₂Se₃ by over half."], "structure": {"cell": {"a": 23.676, "b": 4.844, "c": 8.315}, "sites": [["Sr", "4c", 0.0024, 0.25, 0.2139], ["Sr", "4c", 0.1661, 0.25, 0.2927], ["Sr", "4c", 0.3333, 0.25, 0.2082], ["Au", "4c", 0.0927, 0.25, 0.9146], ["Au", "4c", 0.2401, 0.25, 0.9138], ["Au", "4c", 0.4327, 0.25, 0.9158], ["Sn", "4c", 0.0665, 0.25, 0.5887], ["Sn", "4c", 0.269, 0.25, 0.5829], ["Sn", "4c", 0.3982, 0.25, 0.5842]], "relaxed_in": "r²SCAN", "starting_structure": "a measured one from the Crystallography Open Database"}, "values": {"sites": {"Sn1": {"isomer_shift_mm_per_s": 1.92, "quadrupole_splitting_mm_per_s": -0.57, "Vzz_1e21_V_per_m2": 6.34, "asymmetry": 0.74, "Vzz_axis": "at 48° to its shortest bond (to Au)"}, "Sn2": {"isomer_shift_mm_per_s": 1.92, "quadrupole_splitting_mm_per_s": -0.81, "Vzz_1e21_V_per_m2": 9.82, "asymmetry": 0.09, "Vzz_axis": "towards a neighbouring Sn"}, "Sn3": {"isomer_shift_mm_per_s": 1.95, "quadrupole_splitting_mm_per_s": -0.93, "Vzz_1e21_V_per_m2": 11.2, "asymmetry": 0.16, "Vzz_axis": "towards a neighbouring Sn"}}, "mean_isomer_shift_mm_per_s": 1.93}, "ground_state": {"method": "r²SCAN", "program": "dft", "energy_above_hull_meV_per_atom": 0, "magnetic_order": "none"}, "notes_on_the_results": {"notes": ["At Sn1, a coarser mesh of k-points changes the quadrupole splitting by 0.04 mm/s.", "By Löwdin's projections, Sn1's valence shell holds 1.40 s and 3.15 p electrons, of which the p orbital along the axis of Vzz holds 1.02 electrons, and the two across it 1.07 each on average; Sn2's valence shell holds 1.38 s and 3.05 p electrons, of which the p orbital along the axis of Vzz holds 0.90 electrons, and the two across it 1.08 each on average; Sn3's valence shell holds 1.38 s and 3.03 p electrons, of which the p orbital along the axis of Vzz holds 0.88 electrons, and the two across it 1.07 each on average. These counts move charge from anions to cations, so they compare only between sites with like neighbours, and to about 0.03 electron. In our tests an imbalance of under 0.2 electron followed the gradient poorly. In a few test crystals an s electron was worth about +3.6 mm/s of shift, and a p electron −0.4."]}, "run_times": {"this_property": ["r²SCAN single point with electric field gradients, 2 runs (36 atoms): 45 s (56 k-points) and 57 s (120 k-points) on 16 vCPUs (AMD EPYC).", "r²SCAN single point (36 atoms, 100 k-points): 92 s on 16 vCPUs (Intel Xeon).", "Together these used 52 vCPU-minutes."]}}